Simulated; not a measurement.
{"formula": "LaPdAs", "space_group": "P6_3/mmc", "property": "plasma frequency and Fermi velocity", "method": {"name": "r²SCAN", "program": "The DFT code and BoltzTraP2 26.3.1", "known_error": "In our tests on 28 metals, its plasma frequencies missed the measured ones by 13% in the median and were mostly too high, most of all in the magnets Fe and FeSn, at 1.7 and 2.6 times the measured."}, "notes": ["BoltzTraP2 interpolated the bands from 336 irreducible k-points. The sums over the Fermi surface are at 300 K, without spin–orbit coupling. The plasma frequency is Drude's, unscreened. All electrons are taken to have one mean free path λ, which isn't calculated. Correlations that make electrons heavier are left out."], "caution": "Some of these results are doubtful; see the notes after them.", "values": {"plasma_frequency_eV": 1.1, "rms_fermi_velocity_1e5_m_per_s": 3.01, "resistivity_times_mean_free_path_1e-16_ohm_m2": 147, "lowest_plasma_frequency_eV": 0.56, "highest_plasma_frequency_eV": 1.28, "resistivity_times_mean_free_path_along_best_axis_1e-16_ohm_m2": 112, "resistivity_times_mean_free_path_along_worst_axis_1e-16_ohm_m2": 409}, "structure": {"cell": {"a": 4.406, "c": 8.01}, "sites": [["La", "2a", 0, 0, 0], ["Pd", "2c", "1/3", "2/3", 0.25], ["As", "2d", "1/3", "2/3", 0.75]], "relaxed_in": "r²SCAN", "starting_structure": "a calculated one from the Materials Project"}, "ground_state": {"method": "r²SCAN", "program": "dft", "energy_above_hull_meV_per_atom": 0, "magnetic_order": "none"}, "notes_on_the_results": {"notes": ["The plasma frequency is 1.28 eV in the ab plane and 0.56 along c, with a root mean square of 1.10.", "The resistivity times λ is 112 × 10⁻¹⁶ Ω m² in the ab plane and 409 along c, with a harmonic mean of 147.", "In this method it has few carriers, whose number rests on a slight overlap of the bands, so these figures are only rough."]}, "run_times": {"this_property": ["r²SCAN single point with band energies, 2 runs (6 atoms, 405 k-points): 6 s (bands at 64 k-points) and 8 s (bands at 135 k-points) on 4 vCPUs (AMD EPYC).", "r²SCAN single point with band energies, 3 runs (6 atoms, 405 k-points): from 8 s (bands at 336 k-points) to 14 s (bands at 320 k-points) on 16 vCPUs, summing to 34 s.", "BoltzTraP2, band interpolation and Boltzmann transport, 3 runs (6 atoms, 6 bands): from 4 s (64 irreducible k-points) to 5 s (336 irreducible k-points) on 4 vCPUs (Intel Xeon), summing to 13 s.", "Together these used 11 vCPU-minutes."]}}